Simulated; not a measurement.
{"formula": "NaErGeO4", "space_group": "Pnma", "property": "elastic stiffness", "method": {"name": "r²SCAN, from the stresses under strains of about 1% with the atoms relaxed, at 0 K", "program": "our DFT code", "known_error": "In our tests of r²SCAN on semiconductors and insulators without moments, the bulk modulus was typically 6% from the measured one (167 crystals), and the shear modulus 4%, mostly too high (57)."}, "notes": ["The constants are the independent ones, in Voigt's notation, with x along a and y in the plane of a and b.", "The first three moduli are a polycrystal's, as Hill's means of Reuss's and Voigt's bounds, and they give the sound speeds and the Debye temperature. The hydrostatic bulk modulus is a single crystal's, in the limit of zero pressure. The minimum conductivity is Cahill's estimate of what vibrations alone would carry in the same solid fully disordered, at high temperature, and isn't the crystal's.", "An elastically stable crystal can still have unstable vibrations.", "With 4f held in the core, any softening from those electrons' order or their response to a strain is left out. In our tests on 19 such crystals of trivalent lanthanides, eight of them elements, the bulk modulus was typically 4% from the measured one.", "The remaining notes are on the crystal's structure and ground state.", "Er is calculated as trivalent, with its 4f electrons held in the core, so their moment and levels are left out. Its PAW file is pslibrary's, regenerated with an added f projector that was set by agreement with VASP.", "The gap in r²SCAN is usually too narrow, but the 4f levels that are left out, above all Pr's and Tb's, can really lie inside a wide gap, and make the real one narrower still."], "structure": {"cell": {"a": 11.321, "b": 6.376, "c": 5.243}, "sites": [["Na", "4a", 0, 0, 0], ["Er", "4c", 0.2231, 0.25, 0.4955], ["Ge", "4c", 0.4026, 0.25, 0.0544], ["O", "4c", 0.0463, 0.25, 0.3261], ["O", "4c", 0.3893, 0.25, 0.7263], ["O", "8d", 0.1744, 0.5409, 0.709]], "relaxed_in": "r²SCAN", "starting_structure": "a calculated one from the Materials Project"}, "values": {"bulk_modulus_GPa": 101, "shear_modulus_GPa": 52.1, "young_modulus_GPa": 133, "poisson_ratio": 0.28, "elastically_stable": true, "elastic_constants_GPa": {"C11": 178, "C12": 65.4, "C13": 74.9, "C22": 162, "C23": 60.0, "C33": 176, "C44": 47.0, "C55": 55.4, "C66": 53.8}, "density_g_per_cm3": 5.74, "hydrostatic_bulk_modulus_GPa": 101, "bulk_modulus_bounds_GPa": [101, 102], "shear_modulus_bounds_GPa": [52.0, 52.2], "universal_anisotropy_index": 0.03, "bulk_over_shear_modulus": 1.95, "young_moduli_along_x_y_z_GPa": [134, 130, 136], "linear_compressibilities_along_x_y_z_per_TPa": [2.89, 3.85, 3.15], "longitudinal_sound_speed_km_per_s": 5.46, "transverse_sound_speed_km_per_s": 3.01, "mean_sound_speed_km_per_s": 3.36, "debye_temperature_K": 420, "minimum_lattice_thermal_conductivity_W_per_m_K": 1.1}, "ground_state": {"method": "r²SCAN", "program": "our DFT code", "energy_above_hull_meV_per_atom": 0, "magnetic_order_without_4f_moments": "none"}, "run_times": {"this_property": ["Our DFT code, r²SCAN relaxation in a fixed cell for the elastic constants, 6 runs (28 atoms, 48 k-points): from 11 s (2 steps) to 62 s (6 steps) on 16 vCPUs, summing to 2.8 min.", "Our DFT code, r²SCAN relaxation in a fixed cell for the elastic constants (28 atoms, 48 k-points, 5 steps): 4 s on one H100 GPU.", "Together these used 45 vCPU-minutes and 4 s of an H100."]}}